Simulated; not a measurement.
{"formula": "AgAlO2", "space_group": "P6_3/mmc", "property": "point defect", "of": {"defect": "Ti on Al's site"}, "method": {"name": "r²SCAN supercell at one k-point, searched from several starting structures in PBEsol, relaxed in VASP, given its energies by single points in our DFT code, corrected for its size, and set against HSE06's band edges", "program": "VASP 6.6.1 for the supercells' structures, with our DFT code for their energies, our DFT code for the band edges and the permittivity, and pydefect 0.10.1 for the correction", "known_error": "Twenty donors' levels were 0.15 eV from measured ones on average, but the seven deeper than 0.1 eV were 0.4 off and the worst 1.4; formation energies were 0.5 eV off for Schottky and Frenkel pairs, nearly all in halides, and a like calculation of neutral oxygen vacancies was 0.8 eV off. All those tests but the oxygen vacancies' had VASP's energies for the supercells, and not our DFT code's. The cells weren't relaxed again in our DFT code, which would usually change the energies only slightly. A capture's relaxation and emission peak are more sensitive to that."}, "notes": ["Charges from +1 to −1 were calculated, in a supercell of 96 atoms whose images lie 10.0 Å apart. There, at one mean-value k-point, away from Γ, VASP relaxed eight defect structures with PBEsol, and then, with r²SCAN, the best at each charge that the defect held. A relaxation stops, often at its first step in the second functional, once it is predicted to gain under 4 meV more in the first or 8 meV in the second, and that gain is counted. One that runs out of steps may have up to 50 meV left. The size correction (after Kumagai and Oba) uses a static permittivity of 8.1 to 11.0 by axis.", "The remaining notes are on the crystal's structure and ground state.", "r²SCAN puts Cu's and Ag's filled d levels too high, so such a compound's gap is typically 0.8 to 1.5 eV too narrow, and can close."], "caution": "Some of these results are doubtful; see the notes after them.", "structure": {"cell": {"a": 2.88, "c": 12.26}, "sites": [["Ag", "2c", "1/3", "2/3", 0.25], ["Al", "2a", 0, 0, 0], ["O", "4f", "1/3", "2/3", 0.0779]], "relaxed_in": "r²SCAN", "starting_structure": "a measured one from the Crystallography Open Database"}, "values": {"host_band_gap_eV": 2.84, "stable_charges": [1, 0], "further_charges_may_be_stable": true, "transition_levels": [{"charges": "+1/0", "above_valence_band_eV": 2.3, "below_conduction_band_eV": 0.54, "kind": "electron localised at the defect"}], "formation_energy_with_fermi_level_at_valence_band_top_eV": {"+1": -0.54, "0": 1.76}, "formation_energy_with_fermi_level_in_mid_gap_eV": 0.89, "growth_for_these_energies": {"chemical_potentials_from_elements_at_0_K_eV": {"Ti": -8.15, "Al": -6.9}, "in_equilibrium_with": ["elemental Ag", "solid Al₂O₃ from the Materials Project", "solid TiO₂ from the Materials Project"]}, "unpaired_electrons": {"+1": 0, "0": 1}, "capture_of_a_carrier": {"charge_before": 0, "captures": "hole", "zero_phonon_line_eV": 2.3, "relaxation_energy_eV": 0.37, "mean_phonon_energy_meV": 77, "huang_rhys_factor": 4.8, "classical_barrier_to_nonradiative_capture_eV": 2.52, "emission_peak_if_radiative_eV": 1.93, "emission_width_at_300_K_eV": 0.42}}, "ground_state": {"method": "r²SCAN", "program": "our DFT code", "energy_above_hull_meV_per_atom": 0, "magnetic_order": "none"}, "notes_on_the_results": {"notes": ["Aligned by the mean electrostatic potential, HSE06's valence-band top lies 0.72 eV below r²SCAN's, and its conduction-band bottom 0.23 eV above r²SCAN's, whose gap is 1.90 eV with the supercell's settings. Unless it is said below, a deep level stays put while those edges move, so its depth changes by that edge's shift.", "The formation energies and levels are from single points in our DFT code with r²SCAN, at the same k-point, on the structures that VASP relaxed: the perfect cell's and the defect's at charges of +1, 0 and −1, and also as the trapped electron distorts it. The elements' energies are our DFT code's too, as the chemical potentials are. The structures, the spins, the orbitals that decide which states count and the relaxation that follows a capture are VASP's. So are r²SCAN's own gap and band edges above.", "At the level (+1/0) the electron is localised on a single Ti (one with 6 O neighbours). Its energy is taken from the orbital that it fills, in the distorted cell with that orbital empty, since r²SCAN would spread it out, and moves with the conduction-band bottom from r²SCAN to HSE06. It isn't known whether the defect can turn negative, since no starting structure put a second electron into the first one's distortion.", "At a charge of +1, it has 6 O at 1.96 Å, where Al had 6 O at 1.92 Å. At a charge of 0 the defect has the localised electron. 84% of its orbital is on one Ti. The Ti's 6 bonds to O, of 1.96 Å, lengthen by 0.05 Å.", "By these energies the crystal can't form from O₂ at 1000 K and 1 bar (−1.10 eV for O), so the growth that needs the least of that gas is taken, whether or not it is the best.", "At a charge of 0 the defect can capture a hole from the valence-band top, which frees 2.30 eV. The atoms then move, by 0.7 amu^½ Å in mass-weighted distance, and give 0.37 eV to phonons, so the emission peaks at 1.93 eV. Of that relaxation, 0.14 eV is the correction for the cell's size, mostly for the ions' polarisation beyond it. The motion and its forces are only those within the cell. By the forces that set off that motion, the phonons' mean energy is 77 meV, and so the Huang–Rhys factor is 4.8. That makes the band 0.40 eV wide at half its height in the cold, and 0.42 eV at 300 K. The two states' parabolas cross 2.5 eV up, which is the classical barrier to capture without light. Any error in HSE06's gap passes into these energies. Stiff modes rule the phonons' mean energy, so the Huang–Rhys factor is a lower bound. In our tests in GaN, this method's emission peaks were 0.15 to 0.9 eV too low.", "Where Ti has a partly filled d or f shell, its levels are less sure, since r²SCAN misplaces such a shell. At a charge of −1 the extra electrons spread widely from each of the search's usual starting structures that settled in PBEsol, whose conduction band lies too low. So three distorted starting structures were relaxed again at a k-point where that band lies 0.59 eV higher. None gave a settled structure with those electrons localised in the gap. A DX centre isn't ruled out.", "With the Fermi level less than 0.54 eV above the valence-band top its energy is below zero, so it would form until it had pushed the Fermi level back.", "Only the nearest neighbours are listed, so longer bonds may be left out. HSE06 often makes so wide a gap too narrow, by a few tenths of an eV or, in the widest, by over 2 eV, so levels may lie further from one edge or both than is given, and one just inside the true gap may be missed. The edges' error also passes into the formation energies of charged states, and of those with a shallow or localised carrier."]}, "run_times": {"this_property": ["Our DFT code, r²SCAN single point, 6 runs: from 5 s (8 atoms, 128 k-points) to 2.2 min (96 atoms, 1 k-point, spin-polarised) on 4 vCPUs, summing to 7.4 min.", "Our DFT code, HSE06 single point with band energies (8 atoms, 128 k-points, bands at 2 k-points): 14 s on 16 vCPUs (AMD EPYC).", "Our DFT code, r²SCAN single point with band energies, 2 runs (8 atoms, 300 k-points): 5 s (bands at 4 k-points) and 9 s (bands at 22 k-points) on 4 vCPUs.", "Our DFT code, r²SCAN DFPT Γ-point phonons, permittivity and Born charges with their ground state (8 atoms, 300 k-points, further k-points of its own for the field's response): 13 s on 16 vCPUs (AMD EPYC).", "pydefect, finite-size charge corrections, 14 runs: 2 to 4 s each on 4 vCPUs, summing to 37 s.", "Its runs, timed or not, include those on the perfect crystal, and any on an element, but not those behind its hull of competing phases."]}}